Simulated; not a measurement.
{"material": "amorphous La₂Si₂O₇", "defect": "Ni in place of Si", "method": "These results are calculated by density functional theory, in the hybrid HSE06 unless a key names another functional. The film is modelled by 6 periodic cells, with no surface, which were chosen from 8 for a low energy, a wide gap and few dangling bonds. First the learned potential PET-MAD-S 1.6 quenched them from the melt at about 70 K/ps, with springs to keep hot anions from pairing. r²SCAN then aged each by keeping whichever of over 100 local disturbances lowered it, and r²SCAN+rVV10 relaxed it to zero stress. Plain r²SCAN then relaxed its atoms once more. Each site is a random Si atom of a cell. The film only relaxes about the defect, and isn't melted or annealed with it, so an impurity that was there during growth may be bonded otherwise. Our plane-wave PAW DFT code relaxed each charge at fixed volume and spin, first in r²SCAN (500 eV) from distorted starts and from the neighbouring charges' structures, and then in HSE06 (450 eV) from the best of those, and at some sites also from the bond that two holes make in the cell with nothing added, at Γ. Spin–orbit coupling and zero-point motion are left out. Charged cells have Kumagai and Oba's correction, and vertical levels that of Gake et al., both in our own code, with the film's dielectric constants from perturbation theory in r²SCAN, at Γ in one to three of its cells. A carrier that is trapped away from the defect gets a point charge of its own, even in a neutral cell. Where such a neutral has one pair and no spin, the defect's point charge is shifted by the dipole of the ions' moves. With a distant carrier the correction is rough, and can be off by more than the error stated below.", "known_error": "In our tests, mostly on vacancies, H and main-group guests in oxides and nitrides, a site's thermodynamic level in HSE06 moved by 0.05 eV in VASP at the same structures (root mean square), by 0.2 in a cell four times as large, and by 0.2 with 60% more starts, which moved a mean of six sites by 0.1. Most hardly moved, and a few by 1 eV or more. Those starts moved HSE06's vertical levels by 0.4 eV, and formation energies in both HSE06 and r²SCAN by 0.2, apart from two sites in Si₃N₄. Where we compared them, HSE06's gaps of such cells lay from about 1.5 eV under measured ones (SiO₂ and AlN) to about 1 over (Nb₂O₅), so whether a level near an edge is in a real film's gap isn't settled.", "check_against_measurements": "In HSE06, eleven vertical levels in amorphous oxides were 0.9 eV from measured absorption, photoemission and detrapping energies (root mean square), which misses our bar of 0.6, though an absorption also has the attraction that these leave out. The error in a change was 1.2 eV, against 2.1 for predicting none. HSE06's thermodynamic levels in two silicate glasses failed against redox potentials in melts: under 80% of pairs were in order, and changes were worse than predicting none. A melt compensates each charge and these cells don't, and the errors follow the defect's charge, by about 1 eV for each unit.", "definitions": "A level is the Fermi level at which two relaxed charges are equal in energy, whatever barrier lies between them. A vertical level keeps the atoms of its first charge, and has no attraction between electron and hole. Each method's edges are its own highest filled and lowest empty levels of the same cell with nothing added. They can be tail states, and they and the film's own traps can lie on the miscoordinated atoms that a fast quench leaves. U is the level at which a charge gains an electron less that at which it loses one. It is given only at sites where every carrier is on or beside the defect, and the spin on the Ni changes in both steps with no bond between anions made or broken, so its mean needn't be the difference of the mean levels. A carrier counts as spread if under about half of it lies in a sphere of 15 atoms' volume. So small a cell can't hold a shallow, hydrogen-like state. A state with no unpaired electron is spin-restricted. Each method has its own state of each charge, which is the lowest that it found before any correction, except that one with a spread carrier has to be 0.7 eV lower to count, and one with a carrier trapped elsewhere 0.5 eV. Charges that weren't tried can be lower, as the film itself can trap further carriers. A bond is any contact within 0.45 Å of the covalent radii's sum that no third atom bridges at over 80°. But two cations, or two anions, that have two N or O neighbours in common count as bonded only if they share a filled orbital near the gap. Formation energies have the Fermi level at the method's own valence edge, and exchange atoms with fcc Ni and Si. They leave out what the glass itself gained, where undoing the defect shows a gain. If the Ni held all the change, its formal valence would be the charge plus 4. An atom's spin or share is that in its Voronoi cell. Where a state lists contacts between the film's cations, two that have an N or O neighbour in common appear only if they share a filled orbital near the gap. A real bond can be missing from that list.", "charges_tried": ["+1", "0", "−1", "−2", "−3"], "site": "6 of 6", "place_angstrom": [0.62, 1.9, 5.38], "bonds_of_the_Si_that_was_there_in_r2scan": "O at 1.60, O at 1.62, O at 1.62, O at 1.64 Å", "the_host_cells_atoms_by_number_of_bonds_in_r2scan": {"La": {"6": 3, "7": 9, "8": 8}, "O": {"2": 5, "3": 45, "4": 20}, "Si": {"4": 20}}, "structure_before_relaxing_made_from_the_r2scan_host": {"lattice_angstrom": [[11.977, -0.311, 0.285], [-0.309, 11.547, -0.32], [0.277, -0.315, 11.584]], "positions_angstrom": {"La1": [6.48, 7.74, 9.42], "La2": [6.66, 2.02, 5.07], "La3": [6.73, 9.96, 1.28], "La4": [5.47, 8.17, 4.59], "La5": [9.79, 0.38, -0.18], "La6": [0.75, 9.2, 0.28], "La7": [9.28, 1.43, 8.03], "La8": [9.36, 7.27, 3.29], "La9": [0.95, -0.21, 9.03], "La10": [10.35, 4.17, 1.32], "La11": [0.18, 10.12, 3.99], "La12": [3.38, 5.8, 7.99], "La13": [4.55, 1.27, 8.06], "La14": [1.19, 6.81, 2.99], "La15": [9.71, 8.81, 7.21], "La16": [10.14, 1.26, 3.69], "La17": [2.3, 3.26, 2.92], "La18": [10.43, 4.46, 5.61], "La19": [10.85, 5.68, 9.47], "La20": [4.13, 1.22, 0.53], "O21": [10.9, 0.72, 9.35], "O22": [4.3, 6.11, 5.93], "O23": [7.11, 6.42, 4.7], "O24": [6.88, 0.84, 7.22], "O25": [5.88, 3.31, 6.88], "O26": [1.76, 9.28, 9.64], "O27": [8.2, 0.31, 10.0], "O28": [4.76, 9.42, 2.6], "O29": [12.27, -0.19, 2.82], "O30": [6.24, 9.87, 10.7], "O31": [9.47, 3.77, 10.65], "O32": [1.03, 2.46, 6.84], "O33": [11.06, 7.54, 11.03], "O34": [10.6, 5.21, 3.43], "O35": [10.61, 9.65, 9.42], "O36": [6.36, 10.16, 8.28], "O37": [7.37, 7.7, 7.06], "O38": [9.0, 10.79, 2.36], "O39": [4.6, 4.47, 3.8], "O40": [3.07, 10.6, 7.9], "O41": [2.05, 1.42, 4.75], "O42": [12.03, 2.73, 4.66], "O43": [4.12, 8.09, 8.87], "O44": [1.0, 4.77, 1.53], "O45": [1.9, 1.77, 1.2], "O46": [6.54, 0.85, 1.4], "O47": [1.96, 8.95, 2.43], "O48": [4.11, 1.54, 3.18], "O49": [1.06, 5.03, 7.97], "O50": [8.48, 10.72, 6.93], "O51": [2.17, 5.01, 4.57], "O52": [11.52, 7.1, 7.72], "O53": [6.55, 3.22, 2.64], "O54": [7.26, 5.24, 10.86], "O55": [7.47, 9.0, 3.43], "O56": [11.27, 1.8, 1.48], "O57": [9.02, 2.71, 5.3], "O58": [3.42, 3.42, 8.47], "O59": [4.2, 3.59, 1.38], "O60": [4.5, 0.99, 5.71], "O61": [8.79, 9.69, -0.13], "O62": [8.8, 2.25, 1.72], "O63": [9.44, 6.7, 5.76], "O64": [9.03, 7.57, 9.39], "O65": [5.59, 0.6, 10.04], "O66": [7.43, 3.43, 8.99], "O67": [1.95, 6.67, 11.94], "O68": [12.51, -0.58, 11.76], "O69": [2.17, 8.09, 7.31], "O70": [0.2, 9.83, 6.65], "O71": [2.98, 1.52, 10.12], "O72": [0.68, 7.87, 5.06], "O73": [5.75, 5.52, 8.5], "O74": [10.85, 3.44, 7.93], "O75": [9.69, 9.52, 4.64], "O76": [3.6, 6.93, 3.56], "O77": [2.86, 10.77, 3.8], "O78": [0.92, 2.81, 9.33], "O79": [5.92, 5.64, 1.75], "O80": [5.99, 10.03, 5.71], "O81": [2.6, 4.29, 10.76], "O82": [3.07, 10.71, 0.98], "O83": [12.04, 4.78, 11.23], "O84": [7.89, 5.05, 6.98], "O85": [8.52, 6.01, 1.39], "O86": [11.41, 8.09, 2.69], "O87": [8.15, 0.09, 4.7], "O88": [11.52, 0.4, 5.7], "O89": [6.63, 7.78, 0.38], "O90": [7.19, 2.75, 11.6], "Si91": [2.9, 9.1, 8.48], "Si92": [7.22, 2.29, 1.43], "Si93": [6.64, 4.35, 7.83], "Si94": [7.87, 3.77, 10.53], "Si95": [0.68, 8.25, 6.63], "Si96": [6.78, -0.47, 9.98], "Si97": [7.84, 6.48, 6.12], "Si98": [3.25, 9.93, 2.38], "Si99": [8.46, 10.24, 3.81], "Si100": [5.3, 4.27, 2.32], "Si101": [7.05, 6.28, 0.76], "Si102": [0.5, 1.01, 1.19], "Si103": [1.53, 5.15, 11.66], "Si104": [9.93, 8.52, 10.4], "Si105": [0.46, 3.54, 7.94], "Si106": [3.66, 5.65, 4.53], "Si107": [6.85, 10.77, 6.81], "Si108": [3.55, 0.76, 4.46], "Si109": [2.51, 3.01, 9.75], "Ni110": [0.62, 1.9, 5.38]}}, "gap_in_hse06_ev": 5.77, "gap_in_r2scan_ev": 4.46, "levels": [{"charges": "+1/0", "above_valence_edge_in_hse06_ev": 1.57, "below_conduction_edge_in_hse06_ev": 4.2, "above_valence_edge_in_r2scan_ev": 1.07, "notes_on_hse06": ["Here a carrier lies mainly on the film's atoms beyond the defect's first neighbours at charge +1 and 0, in a trap that the film has anyway or that the defect made."]}, {"charges": "0/−1", "above_valence_edge_in_hse06_ev": 1.56, "below_conduction_edge_in_hse06_ev": 4.21, "above_valence_edge_in_r2scan_ev": 0.42, "notes_on_hse06": ["Here a carrier lies mainly on the film's atoms beyond the defect's first neighbours at charge 0, in a trap that the film has anyway or that the defect made."]}, {"charges": "−1/−2", "above_valence_edge_in_hse06_ev": 1.96, "below_conduction_edge_in_hse06_ev": 3.81, "above_valence_edge_in_r2scan_ev": 1.55}, {"charges": "−2/−3", "above_valence_edge_in_hse06_ev": 4.34, "below_conduction_edge_in_hse06_ev": 1.42, "above_valence_edge_in_r2scan_ev": 3.37}, {"charges": "+1/−1", "above_valence_edge_in_hse06_ev": 1.56, "below_conduction_edge_in_hse06_ev": 4.21, "above_valence_edge_in_r2scan_ev": 0.75, "notes_on_hse06": ["Here a carrier lies mainly on the film's atoms beyond the defect's first neighbours at charge +1, in a trap that the film has anyway or that the defect made."]}], "vertical_levels": [{"from_charge": "−1", "to_charge": "−2", "above_valence_edge_in_hse06_ev": 3.76, "below_conduction_edge_in_hse06_ev": 2.0}, {"from_charge": "−2", "to_charge": "−1", "above_valence_edge_in_hse06_ev": 0.37, "below_conduction_edge_in_hse06_ev": 5.39}, {"from_charge": "−2", "to_charge": "−3", "above_valence_edge_in_hse06_ev": 5.91, "below_conduction_edge_in_hse06_ev": -0.14, "notes_on_hse06": ["Here it lies within the conduction band."]}, {"from_charge": "−3", "to_charge": "−2", "above_valence_edge_in_hse06_ev": 2.69, "below_conduction_edge_in_hse06_ev": 3.08}], "u_by_charge_in_hse06_ev": {"−2": 2.38}, "states_in_hse06": [{"charge": "+1", "unpaired_electrons": 3, "carriers": "some trapped elsewhere in the film", "lowest_of_the_charges_tried_at_fermi_levels": "below 1.56 eV", "formation_energy_in_r2scan_ev": 7.07, "correction_included_in_hse06_ev": 0.24, "bonds_of_the_added_Ni": "O at 1.76, O at 1.81, O at 1.84, O at 1.85 Å", "new_bonds_between_anions": ["O38–O61 at 1.46 Å"], "atoms_with_most_spin": [{"atom": "Ni110", "spin": 2.07}, {"atom": "O88", "spin": 0.36, "from_the_added_atom_angstrom": 1.8, "bonds": "Ni at 1.76, La at 2.38, La at 2.44 Å"}, {"atom": "O42", "spin": 0.25, "from_the_added_atom_angstrom": 1.8, "bonds": "Ni at 1.84, La at 2.40, La at 2.47, La at 2.70 Å"}, {"atom": "O32", "spin": 0.15, "from_the_added_atom_angstrom": 1.8, "bonds": "Si at 1.62, Ni at 1.81, La at 3.06 Å"}], "trapped_pairs": [{"what": "two holes, in a new bond", "mainly_on": [{"atom": "O38", "from_the_added_atom_angstrom": 6.0, "bonds": "O at 1.46, La at 2.53, La at 2.62 Å"}, {"atom": "O61", "from_the_added_atom_angstrom": 7.4, "bonds": "O at 1.46, Si at 1.71, La at 2.54, La at 2.59 Å"}]}], "other_minima": [{"uncorrected_energy_over_this_in_hse06_ev": 0.8, "unpaired_electrons": 5}, {"uncorrected_energy_over_this_in_hse06_ev": 0.8, "unpaired_electrons": 3}, {"uncorrected_energy_over_this_in_hse06_ev": 1.09, "unpaired_electrons": 3}, {"uncorrected_energy_over_this_in_hse06_ev": 1.22, "unpaired_electrons": 5}, {"uncorrected_energy_over_this_in_hse06_ev": 1.52, "unpaired_electrons": 3}, {"uncorrected_energy_over_this_in_hse06_ev": 1.52, "unpaired_electrons": 1}, {"uncorrected_energy_over_this_in_hse06_ev": 1.8, "unpaired_electrons": 5}], "unpaired_electrons_tried_in_either_method": [1, 3, 5], "starts": {"HSE06": 12, "r²SCAN": 26}, "largest_force_ev_per_angstrom": 0.017, "relaxed_positions_of_atoms_that_moved_over_0.15_angstrom": {"La3": [6.53, 9.99, 1.31], "La4": [5.39, 8.03, 4.61], "La7": [9.3, 1.58, 8.1], "La16": [10.17, 1.08, 3.69], "La18": [10.37, 4.32, 5.48], "O24": [6.99, 0.84, 7.06], "O28": [4.73, 9.42, 2.82], "O29": [12.13, -0.38, 2.71], "O32": [1.11, 2.26, 7.1], "O38": [9.13, 10.18, 1.15], "O41": [2.26, 1.62, 4.72], "O42": [11.85, 2.72, 4.47], "O45": [1.91, 1.59, 1.32], "O46": [6.53, 0.86, 1.24], "O48": [4.37, 1.48, 3.25], "O50": [8.73, 10.87, 7.05], "O55": [7.35, 8.85, 3.29], "O57": [8.95, 2.56, 5.18], "O60": [4.62, 0.78, 5.73], "O75": [9.44, 9.49, 4.67], "O78": [0.91, 2.91, 9.48], "O80": [6.84, 9.94, 5.53], "O82": [3.29, 10.65, 1.0], "O87": [8.08, -0.07, 3.97], "O88": [11.4, 0.22, 5.52], "Si99": [7.96, 10.0, 4.27], "Si107": [7.13, 10.85, 6.86]}}, {"charge": "0", "unpaired_electrons": 4, "carriers": "some trapped elsewhere in the film", "formation_energy_in_r2scan_ev": 8.15, "correction_included_in_hse06_ev": 0.03, "bonds_of_the_added_Ni": "O at 1.78, O at 1.84, O at 1.87, O at 1.87 Å", "atoms_with_most_spin": [{"atom": "Ni110", "spin": 2.06}, {"atom": "O49", "spin": 0.91, "from_the_added_atom_angstrom": 4.7, "bonds": "La at 2.35, La at 2.43 Å"}, {"atom": "O88", "spin": 0.4, "from_the_added_atom_angstrom": 1.8, "bonds": "Ni at 1.78, La at 2.48, La at 2.70, La at 2.78 Å"}, {"atom": "O42", "spin": 0.26, "from_the_added_atom_angstrom": 1.8, "bonds": "Ni at 1.84, La at 2.44, La at 2.53, La at 2.62 Å"}], "other_minima": [{"uncorrected_energy_over_this_in_hse06_ev": 0.0, "unpaired_electrons": 2}, {"uncorrected_energy_over_this_in_hse06_ev": 0.12, "unpaired_electrons": 4}, {"uncorrected_energy_over_this_in_hse06_ev": 0.17, "unpaired_electrons": 2}, {"uncorrected_energy_over_this_in_hse06_ev": 0.68, "unpaired_electrons": 2}, {"uncorrected_energy_over_this_in_hse06_ev": 0.89, "unpaired_electrons": 2, "carriers": "on or beside the defect"}], "unpaired_electrons_tried_in_either_method": [0, 2, 4], "starts": {"HSE06": 7, "r²SCAN": 31}, "largest_force_ev_per_angstrom": 0.026, "relaxed_positions_of_atoms_that_moved_over_0.15_angstrom": {"La2": [6.44, 1.96, 5.02], "La5": [9.77, 0.52, -0.29], "La7": [9.13, 1.24, 7.47], "La9": [1.09, -0.36, 9.02], "La13": [4.46, 1.39, 8.12], "La17": [2.21, 3.16, 3.08], "La19": [10.97, 5.72, 9.58], "O21": [11.0, 1.05, 9.23], "O24": [6.77, 0.75, 7.15], "O32": [1.04, 1.78, 7.38], "O33": [11.1, 7.72, 10.97], "O35": [10.57, 9.82, 9.33], "O36": [6.2, 10.14, 8.28], "O41": [1.95, 1.23, 4.68], "O48": [4.18, 1.54, 3.35], "O49": [1.1, 5.63, 8.34], "O50": [8.29, 10.53, 6.88], "O57": [8.9, 2.61, 5.42], "O58": [3.31, 3.57, 8.48], "O60": [4.38, 1.0, 5.84], "O61": [8.84, 9.86, -0.18], "O67": [2.01, 6.72, 12.12], "O71": [2.82, 1.65, 10.08], "O74": [10.92, 3.2, 7.74], "O77": [3.01, 10.69, 3.85], "O78": [0.77, 3.25, 9.49], "O80": [5.8, 9.93, 5.71], "O83": [12.03, 4.97, 11.46], "O88": [11.04, 0.36, 5.78], "Si103": [1.56, 5.21, 11.8], "Si104": [9.95, 8.68, 10.34], "Si105": [-0.07, 2.56, 8.31], "Si107": [6.67, 10.65, 6.79], "Si109": [2.39, 3.18, 9.75], "Ni110": [0.44, 1.8, 5.61]}}, {"charge": "−1", "unpaired_electrons": 3, "carriers": "on or beside the defect", "lowest_of_the_charges_tried_at_fermi_levels": "above 1.56 eV and below 1.96 eV", "formation_energy_in_r2scan_ev": 8.57, "correction_included_in_hse06_ev": 0.06, "bonds_of_the_added_Ni": "O at 1.77, O at 1.81, O at 1.84, O at 1.86 Å", "atoms_with_most_spin": [{"atom": "Ni110", "spin": 2.06}, {"atom": "O88", "spin": 0.37, "from_the_added_atom_angstrom": 1.8, "bonds": "Ni at 1.77, La at 2.53, La at 2.74, La at 2.74 Å"}, {"atom": "O42", "spin": 0.25, "from_the_added_atom_angstrom": 1.8, "bonds": "Ni at 1.84, La at 2.45, La at 2.48, La at 2.60 Å"}, {"atom": "O32", "spin": 0.16, "from_the_added_atom_angstrom": 1.8, "bonds": "Si at 1.62, Ni at 1.81 Å"}], "other_minima": [{"uncorrected_energy_over_this_in_hse06_ev": 0.06, "unpaired_electrons": 3, "carriers": "some trapped elsewhere in the film"}, {"uncorrected_energy_over_this_in_hse06_ev": 0.27, "unpaired_electrons": 1}], "unpaired_electrons_tried_in_either_method": [1, 3], "starts": {"HSE06": 3, "r²SCAN": 20}, "largest_force_ev_per_angstrom": 0.034, "relaxed_positions_of_atoms_that_moved_over_0.15_angstrom": {"La5": [9.81, 0.4, -0.36], "La7": [9.39, 1.26, 7.72], "La17": [2.21, 3.17, 3.03], "O28": [4.78, 9.32, 2.48], "O32": [1.27, 2.38, 7.02], "O41": [1.97, 1.2, 4.59], "O42": [11.87, 2.75, 4.48], "O50": [8.39, 10.57, 6.9], "O74": [10.95, 3.37, 7.82], "O77": [3.04, 10.67, 3.82], "O88": [11.13, 0.39, 5.79], "Ni110": [0.47, 1.88, 5.48]}}, {"charge": "−2", "unpaired_electrons": 2, "carriers": "on or beside the defect", "lowest_of_the_charges_tried_at_fermi_levels": "above 1.96 eV and below 4.34 eV", "formation_energy_in_r2scan_ev": 10.12, "correction_included_in_hse06_ev": 0.3, "bonds_of_the_added_Ni": "O at 1.94, O at 1.94, O at 1.98, O at 1.99 Å", "atoms_with_most_spin": [{"atom": "Ni110", "spin": 1.72}], "unpaired_electrons_tried_in_either_method": [0, 2], "starts": {"HSE06": 1, "r²SCAN": 19}, "largest_force_ev_per_angstrom": 0.011, "relaxed_positions_of_atoms_that_moved_over_0.15_angstrom": {"La2": [6.42, 1.98, 5.04], "La5": [9.77, 0.56, -0.37], "La7": [9.27, 1.14, 7.2], "La9": [1.09, -0.38, 9.0], "La11": [0.15, 10.28, 4.01], "La13": [4.44, 1.37, 8.14], "La17": [2.15, 3.18, 3.1], "La19": [11.33, 5.65, 9.46], "O21": [10.97, 1.04, 9.13], "O24": [6.78, 0.75, 7.14], "O29": [12.15, -0.23, 2.73], "O31": [9.57, 3.67, 10.71], "O32": [1.17, 1.61, 7.47], "O33": [11.1, 7.71, 10.92], "O35": [10.57, 9.82, 9.31], "O36": [6.17, 10.15, 8.3], "O41": [1.92, 1.22, 4.65], "O42": [11.85, 2.82, 4.43], "O44": [1.09, 4.79, 1.69], "O48": [4.19, 1.57, 3.36], "O49": [1.36, 5.78, 8.7], "O50": [8.25, 10.47, 6.88], "O52": [11.58, 7.14, 7.57], "O58": [3.31, 3.52, 8.5], "O60": [4.35, 1.03, 5.84], "O61": [8.88, 9.88, -0.16], "O64": [8.98, 7.79, 9.35], "O67": [2.01, 6.71, 12.1], "O69": [2.24, 8.22, 7.25], "O71": [2.85, 1.63, 10.12], "O72": [0.79, 8.05, 5.0], "O74": [11.19, 3.13, 7.56], "O77": [3.03, 10.71, 3.83], "O78": [0.76, 3.15, 9.53], "O80": [5.74, 9.95, 5.73], "O81": [2.6, 4.29, 10.92], "O83": [12.04, 4.91, 11.54], "O88": [10.98, 0.42, 5.73], "Si103": [1.58, 5.2, 11.81], "Si104": [9.95, 8.68, 10.32], "Si105": [0.03, 2.46, 8.27], "Si107": [6.64, 10.66, 6.81], "Si109": [2.39, 3.15, 9.78], "Ni110": [0.46, 2.0, 5.65]}}, {"charge": "−3", "unpaired_electrons": 1, "carriers": "on or beside the defect", "lowest_of_the_charges_tried_at_fermi_levels": "above 4.34 eV", "formation_energy_in_r2scan_ev": 13.49, "correction_included_in_hse06_ev": 0.79, "bonds_of_the_added_Ni": "O at 1.94, O at 1.96, O at 2.03, O at 2.20 Å", "atoms_with_most_spin": [{"atom": "Ni110", "spin": 1.01}], "unpaired_electrons_tried_in_either_method": [1, 3], "starts": {"HSE06": 2, "r²SCAN": 21}, "largest_force_ev_per_angstrom": 0.033, "relaxed_positions_of_atoms_that_moved_over_0.15_angstrom": {"La2": [6.37, 1.99, 5.02], "La3": [6.92, 9.97, 1.21], "La4": [5.42, 8.11, 4.39], "La5": [9.79, 0.86, -0.57], "La7": [9.3, 1.06, 7.05], "La9": [1.11, -0.22, 8.87], "La10": [10.41, 4.16, 1.47], "La11": [0.12, 10.34, 3.95], "La12": [3.45, 5.95, 8.02], "La13": [4.46, 1.42, 8.12], "La17": [2.1, 3.12, 3.13], "La18": [10.59, 4.27, 5.55], "La19": [11.39, 5.77, 9.42], "O21": [10.92, 1.23, 8.89], "O24": [6.74, 0.72, 7.08], "O27": [8.15, 0.3, 9.85], "O28": [4.83, 9.2, 2.26], "O29": [12.18, -0.33, 2.51], "O31": [9.5, 3.26, 10.81], "O32": [1.14, 1.86, 7.33], "O33": [11.1, 7.91, 10.9], "O34": [10.71, 5.36, 3.47], "O35": [10.59, 9.97, 9.19], "O36": [6.17, 10.15, 8.28], "O37": [7.46, 7.58, 7.12], "O38": [9.02, 10.67, 2.48], "O41": [1.92, 0.96, 4.49], "O42": [11.8, 2.76, 4.26], "O44": [1.06, 4.81, 1.67], "O47": [2.0, 9.1, 2.38], "O48": [4.2, 1.63, 3.36], "O49": [1.46, 5.95, 8.87], "O50": [8.22, 10.43, 6.84], "O52": [11.65, 7.24, 7.56], "O54": [7.55, 5.11, 10.9], "O56": [11.22, 1.82, 1.32], "O58": [3.32, 3.59, 8.5], "O60": [4.3, 1.05, 5.82], "O61": [8.93, 10.15, -0.22], "O63": [9.48, 6.55, 5.8], "O64": [8.98, 7.96, 9.37], "O67": [1.92, 6.75, 12.07], "O68": [12.52, -0.4, 11.5], "O69": [2.28, 8.3, 7.23], "O70": [0.26, 9.99, 6.58], "O71": [2.92, 1.67, 10.09], "O72": [0.84, 8.12, 4.96], "O74": [11.23, 3.7, 7.85], "O75": [9.6, 9.35, 4.72], "O77": [3.4, 10.65, 3.76], "O78": [0.79, 3.1, 9.54], "O80": [5.73, 9.86, 5.73], "O81": [2.59, 4.31, 10.93], "O82": [3.16, 10.83, 0.96], "O83": [11.98, 4.89, 11.52], "O85": [8.58, 5.93, 1.53], "O88": [10.89, 0.25, 5.53], "O89": [6.87, 7.72, 0.34], "O90": [7.06, 2.67, 11.62], "Si94": [7.95, 3.57, 10.56], "Si95": [0.81, 8.44, 6.54], "Si98": [3.39, 9.92, 2.27], "Si101": [7.19, 6.2, 0.76], "Si102": [0.45, 1.04, 1.02], "Si104": [9.97, 8.89, 10.29], "Si105": [0.02, 2.7, 8.15], "Si107": [6.61, 10.64, 6.77], "Si109": [2.41, 3.18, 9.77], "Ni110": [0.28, 1.92, 5.59]}}]}